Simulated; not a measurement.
{"material": "amorphous Al₈₀P₂₀ oxide", "nominal_atomic_percent": {"Al": 29.63, "O": 62.96, "P": 7.41}, "how_its_cells_were_made": "The learned potential PET-MAD-S 1.6 cooled 6 melts of about 99 atoms (starting temperature 3200 to 3600 K) at 70 to 79 K/ps, with its pressure corrected to DFT's, to 45% of their starting temperature, and then to 300 K in a few ps. VASP, in r²SCAN+rVV10 without spin, then relaxed each glass's atoms and volume at 0 K. Springs kept the hot anions from pairing. So fast a quench leaves more disorder than a real glass has, and the composition may really crystallise or unmix.", "cell": "Number 2 of 6. One cell's values scatter about the glass's.", "atoms_in_the_cell": {"Al": 30, "O": 65, "P": 8}, "structure": {"method": "A learned potential's quench, last relaxed in r²SCAN+rVV10 by our DFT code.", "cubic_cell_side_angstrom": 10.668, "positions_angstrom": {"Al": [[3.25, 10.01, 4.5], [5.88, 3.43, 5.84], [9.7, 10.66, 2.0], [2.3, 3.88, 5.15], [1.03, 2.42, 7.96], [6.04, 8.36, 8.91], [6.15, 2.85, 3.16], [4.59, 5.79, 7.42], [7.93, 10.16, 7.21], [10.57, 7.98, 3.51], [3.46, 1.9, 7.12], [3.16, 8.56, 7.17], [2.64, 7.0, 4.89], [2.87, 1.58, 10.38], [6.78, 1.8, 7.83], [5.36, 0.47, 5.57], [10.49, 5.12, 3.98], [8.94, 3.68, 6.52], [4.17, 4.18, 0.79], [2.58, 8.16, 2.02], [7.35, 5.85, 7.77], [3.51, 9.27, 9.81], [8.04, 6.72, 2.41], [5.42, 1.18, 0.2], [4.89, 5.08, 3.91], [1.17, 8.12, 9.74], [5.24, 8.3, 3.62], [9.88, 4.27, 9.43], [10.43, 1.87, 0.06], [7.91, 0.28, 9.81]], "O": [[9.76, 6.49, 3.07], [4.28, 2.54, 0.24], [9.68, 4.6, 5.33], [8.48, 7.59, 0.89], [0.72, 0.59, 7.49], [5.09, 8.04, 10.54], [1.04, 4.44, 8.71], [6.55, 1.61, 9.62], [9.31, 3.33, 0.46], [1.62, 7.55, 3.38], [10.19, 2.38, 6.56], [9.7, 8.07, 5.08], [6.24, 9.39, 2.67], [7.53, 8.81, 6.12], [3.37, 6.83, 6.66], [9.29, 10.62, 6.08], [6.03, 6.98, 2.04], [7.96, 5.11, 1.69], [10.04, 3.97, 2.69], [5.23, 5.49, 0.14], [2.46, 8.77, 5.53], [8.7, 4.55, 8.11], [3.99, 0.15, 10.47], [9.9, 5.78, 10.38], [2.33, 0.46, 3.39], [6.79, 10.42, 0.53], [4.51, 9.09, 8.29], [1.6, 2.82, 3.89], [3.58, 0.6, 5.92], [10.44, 9.21, 2.36], [1.56, 5.43, 4.7], [4.02, 4.21, 5.2], [10.4, 2.57, 9.15], [5.02, 9.54, 4.92], [5.83, 6.84, 8.13], [8.16, 6.49, 6.33], [7.44, 7.42, 4.05], [2.1, 2.95, 6.6], [0.62, 0.75, 5.03], [7.46, 2.81, 6.5], [6.41, 0.31, 6.9], [7.78, 2.8, 2.38], [3.7, 9.05, 2.96], [7.97, 6.86, 9.23], [7.41, 9.43, 8.87], [2.54, 4.49, 0.1], [9.36, 0.49, 0.3], [5.09, 2.44, 7.23], [1.37, 1.57, 0.49], [2.62, 1.84, 8.69], [8.12, 0.23, 2.71], [8.43, 0.91, 8.26], [5.72, 1.9, 4.61], [2.12, 9.0, 8.57], [10.66, 1.3, 2.72], [6.42, 4.3, 4.28], [3.62, 6.78, 1.46], [4.75, 4.01, 2.45], [1.94, 6.57, 9.53], [5.82, 1.22, 2.06], [4.36, 6.75, 4.16], [3.52, 4.89, 8.52], [2.21, 8.75, 0.39], [10.11, 8.16, 9.76], [6.0, 4.88, 6.93]], "P": [[10.44, 0.87, 6.36], [5.03, 6.82, 0.87], [6.78, 10.62, 2.07], [8.77, 3.84, 1.87], [2.27, 5.1, 9.37], [1.16, 1.38, 3.69], [8.24, 7.68, 5.4], [9.09, 7.09, 10.25]]}}, "density": {"method": "The volume that VASP's r²SCAN+rVV10 gave after the learned potential's quench.", "known_error": "It was 4% from the measured density (root mean square) in 45 oxide glasses and dense films.", "g_per_cm3": 2.87}, "thermal_conductivity": {"method": "Calculated by the harmonic theory of Allen and Feldman, in r²SCAN+rVV10 without spin, by our plane-wave PAW DFT code. That relaxed the cell's atoms again at its volume, to 0.003 eV/Å, and found its force constants by perturbation theory, at 500 eV and Γ. They were interpolated to 4×4×4 wavevectors, with the long-ranged forces of the Born charges. A mode's diffusivity sums its couplings to the others by the heat flux, and we gave that sum's delta function a Gaussian's standard deviation of 1.5 meV, which is four spacings of the lower half of the modes. The modes have Bose–Einstein statistics, and the structure is frozen at every temperature. Anharmonicity, the long free paths of sound waves, any electrons' heat and a film's interfaces are left out.", "known_error": "It usually reads low, and it failed its check on films. For about 55 bulk oxide glasses at room temperature, it gave a median 0.8 of the measured value, and 0.65 to 1.1 for eight in ten. About a quarter of those were measured as diffusivities, which we multiplied by our own heat capacities. For 19 oxide and nitride films the median was 0.8 too, but that range was 0.5 to 1.6, and it predicted the changes between one laboratory's films no better than assuming none. In–Zn and In–Ga–Zn oxides read 0.45 to 0.75, and no oxide of Hf or Zr could be checked. Other temperatures are nearly unchecked, and the cold values can be much lower still, as Si₃N₄'s was at 100 K.", "at_300_k_w_per_m_k": 1.13, "along_x_y_and_z_at_300_k_w_per_m_k": [1.07, 1.15, 1.17], "by_temperature_w_per_m_k": {"100 K": 0.481, "150 K": 0.719, "200 K": 0.899, "250 K": 1.03, "300 K": 1.13, "400 K": 1.26, "500 K": 1.33, "600 K": 1.38}}, "dielectric_response": {"method": "Perturbation theory in r²SCAN+rVV10 by our DFT code, on a shifted 2×2×2 mesh, with the ions' part from the harmonic modes at Γ. One soft mode can dominate that part in a cell.", "known_error": "These weren't themselves checked against measurements. In 356 oxide cells both constants were a median 2% above those of a method in VASP, whose static constant erred by about 25% against measured oxides. That one was 1.6 to 1.8 times too high for five of nine films with much La or Zr, and only 0.4 to 0.6 of the four highest measured constants, those of Nb₂O₅, SrTa₂O₆, LaLuO₃ and a bismuth borate.", "electronic_dielectric_constant": 2.57, "static_dielectric_constant": 6.49, "mean_born_charges_e": {"Al": 2.76, "O": -1.71, "P": 3.53}}, "run_times": ["r²SCAN+rVV10 relaxation, perturbation theory with a field and Allen–Feldman sums in our DFT code (103 atoms): 383 s on 16 vCPUs (AMD EPYC)."]}